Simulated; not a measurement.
{"formula": "Fe2P2O7", "space_group": "P-1", "property": "a calculation that gave no result", "of": {"calculation": "a core-hole calculation", "settings": {"element": "P", "functional": "hse06"}}, "method": {"name": "a core-hole calculation in HSE06, for the crystal as relaxed in r²SCAN+U (U = 2.5 eV on Fe)", "program": "dft"}, "notes": ["The remaining notes are on the crystal's structure and ground state.", "In our tests on oxides, the gap in r²SCAN with a U missed measured ones by 0.5 eV on average, and was about as often too wide as too narrow.", "r²SCAN+U can choose the wrong magnetic order, or give one to a crystal that really has none."], "structure": {"cell": {"a": 4.503, "b": 5.253, "c": 5.525, "alpha": 103.7, "beta": 97.93, "gamma": 99.09}, "sites": [["Fe", "2i", 0.4826, 0.318, 0.6991], ["P", "2i", 0.0914, 0.784, 0.7868], ["O", "1a", 0, 0, 0], ["O", "2i", 0.2126, 0.3812, 0.3698], ["O", "2i", 0.2757, 0.9351, 0.6355], ["O", "2i", 0.2786, 0.6223, 0.9195]], "relaxed_in": "r²SCAN+U (U = 2.5 eV on Fe)", "starting_structure": "a measured one from the Crystallography Open Database"}, "ground_state": {"method": "r²SCAN+U", "program": "dft", "energy_above_hull_meV_per_atom": 0, "magnetic_order": "antiferromagnetic"}, "notes_on_the_results": {"notes": ["The electrons did not reach self-consistency."]}, "run_times": {"this_calculation": ["HSE06 single point (22 atoms, 32 k-points, spin-polarised): 7.0 min on 16 vCPUs (AMD EPYC).", "PBEsol+U DFPT permittivity and Born charges with their ground state (22 atoms, 40 k-points, spin-polarised): 3.8 min on 16 vCPUs (AMD EPYC).", "pydefect, image-charge correction: 2 s on 4 vCPUs (AMD EPYC).", "HSE06 ΔSCF core-level binding energy from a ground state and a core-hole run, with its SCF unconverged (88 atoms, 8 k-points, spin-polarised): 52 min on 32 vCPUs (Intel Xeon).", "Together these used 31 vCPU-hours."]}}